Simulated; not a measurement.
{"formula": "CsK3Mg2Sn2", "space_group": "Pm", "property": "effective masses", "method": {"name": "r²SCAN without spin–orbit coupling or phonons, as the bare bands' conductivity masses, averaged over each edge's carriers at 300 K", "program": "The DFT code and BoltzTraP2 26.3.1", "known_error": "In our tests against HSE06 with spin–orbit coupling, r²SCAN's mean masses were 8% off for the electrons of 12 semiconductors and 13% off for the holes of nine, which were mostly too light."}, "notes": ["A carrier's mass is the harmonic mean over directions.", "The distance to the next band is the least at one k-point, among the states within 0.1 eV of the edge.", "Coordinates of k are in the reciprocal axes of the conventional cell."], "caution": "The crystal's structure or ground state is in some doubt; see the notes after the results.", "values": {"electron_mass_mₑ": 0.37, "electron_masses_by_direction_mₑ": {"along b": 0.21, "along [10−1]": 0.45, "at 2° from [101]": 0.97}, "electron_density_of_states_mass_mₑ": 0.39, "effective_density_of_conduction_states_at_300_K_per_cm3": 6e+18, "conduction_bottom_at": "Γ", "distance_to_the_next_conduction_band_eV": 0.24, "hole_mass_mₑ": 1.6, "hole_masses_by_direction_mₑ": {"at 14° from [10−1]": 0.81, "along b": 2.2, "at 17° from [101]": 5.4}, "hole_density_of_states_mass_mₑ": 2.9, "effective_density_of_valence_states_at_300_K_per_cm3": 1.2e+20, "valence_top_at": "zone-boundary point k = (0.5, 0, −0.5)", "distance_to_the_next_valence_band_eV": 0.19}, "structure": {"cell": {"a": 7.044, "b": 6.577, "c": 7.396, "beta": 103.95}, "sites": [["Cs", "1a", 0, 0, 0], ["K", "1a", 0.3484, 0, 0.6696], ["K", "1b", 0.086, 0.5, 0.3888], ["K", "1b", 0.7385, 0.5, 0.7181], ["Mg", "2c", 0.5481, 0.2507, 0.1969], ["Sn", "1a", 0.785, 0, 0.4605], ["Sn", "1b", 0.3062, 0.5, 0.9352]], "relaxed_in": "r²SCAN", "starting_structure": "a calculated one from the Open Quantum Materials Database"}, "ground_state": {"method": "r²SCAN", "program": "dft", "energy_above_hull_meV_per_atom": 12, "magnetic_order": "none"}, "notes_on_the_results": {"notes": ["The remaining notes are on the crystal's structure and ground state.", "In r²SCAN, a gap as narrow as this crystal's is often half the real one, or less."]}, "run_times": {"this_property": ["r²SCAN single point with band energies, 2 runs (8 atoms, 72 k-points): 17 s (bands at 1 k-point) and 37 s (bands at 55 k-points) on 4 vCPUs (Intel Xeon).", "r²SCAN single point with band energies, 5 runs (8 atoms, 72 k-points): from 10 s (bands at 294 k-points) to 27 s (bands at 269 k-points) on 16 vCPUs, summing to 83 s.", "BoltzTraP2, band interpolation and Boltzmann transport (8 atoms, 6 bands, 765 irreducible k-points): 26 s on 4 vCPUs (AMD EPYC).", "Together these used 27 vCPU-minutes."]}}